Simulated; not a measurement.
{"material": "amorphous Ta₀.₈Si₀.₂O₂.₄ on 4H-SiC", "family": "amorphous insulators on GaN and silicon carbide", "design": {"channel": "4H-SiC", "host": "Ta", "guest": "Si", "share": 0.2, "nitrogen": 0}, "what": "one cell of amorphous Ta₀.₈Si₀.₂O₂.₄", "formula": "Ta24O72Si6", "method": "Quenched from the melt with the learned potential PET-MAD, which also gave the vibrations, and relaxed with its cell in r²SCAN (our DFT code). The gap with vibrations is from one snapshot, so its difference from the gap at rest is noisy. A gap is at Γ. It passes over one filled level for every 20 anions, and up to as many empty ones that are spread over fewer than ten atoms. The optical permittivity is from r²SCAN in VASP.", "check_against_measurements": {"summary": "Barriers for holes were compared with 18 photoemission values from three groups, mostly of simple oxides on GaN. A change of insulator within one group's values was 0.63 eV off, against 1.03 eV for predicting no change, but among the metal oxides alone it was hardly better than predicting no change. Barriers for electrons failed the same check (1.6 eV off, no better than no change), and oxynitrides, the interface's own dipole and the other properties are unchecked.", "properties": {"barrier for holes": {"bar": "missed, with an error in a change of 0.63 eV, where 0.5 was allowed and predicting no change gives 1.03", "least_change_taken_as_resolved": "0.65 eV"}}, "failed": {"barrier for electrons": "an error in a change of 1.63 eV, against a bar of 0.50 and 1.60 for predicting no change"}}, "known_limit": "Against 12 measured cases on GaN and SiC, ten of this method's conduction edges were within about 0.8 eV, as often high as low. MgO's was about 3 eV too low, and that of an oxide of Al and Ti 1.5 eV too high. So a change in the barrier for electrons between insulators was no better than predicting none.", "caveats": ["By our own rule, a cell is partly crystallised if its cations' strongest Bragg peak is over half a perfect crystal's. Glassy ones have 0.15 to 0.4 of it, and some lie between.", "The hybrid's gaps of these glasses can miss those of real films by about 2 eV either way. Silica's is 9.9 eV against a measured 8.9 (Afanas'ev and Stesmans, 2000), and MgO's barriers on GaN are 2.3 eV for holes and 0.1 for electrons, against a measured 1.2 and 2.8 (Supardan and colleagues, 2019)."], "quench_ps": 13.8, "partly_crystallised": false, "density_g_cm3": 6.112, "optical_permittivity_zz": 3.621, "gap_ev": {"r2scan": 4.076, "hse06": 5.176, "dielectric_dependent_pbe0": 6.199, "dielectric_dependent_pbe0_with_vibrations": 5.858}, "cations": {"Si": {"anions_around": 4.0, "median_bond_angstrom": 1.622}, "Ta": {"anions_around": 5.458, "median_bond_angstrom": 1.949}}, "largest_force_left_ev_angstrom": 0.028, "structure_from_learned_potential": {"lattice_angstrom": [[11.532, 0.0, 0.0], [0.0, 11.532, 0.0], [0.0, 0.0, 11.532]], "sites_fractional": [["O", 0.5256, 0.3915, 0.1857], ["O", 0.1482, 0.4767, 0.094], ["O", 0.6008, 0.8425, 0.7869], ["O", 0.5976, 0.0235, 0.0451], ["Ta", 0.4572, 0.2388, 0.7924], ["O", 0.6909, 0.2501, 0.3462], ["O", 0.6481, 0.8465, 0.5608], ["O", 0.7872, 0.0428, 0.4724], ["O", 0.7626, 0.6582, 0.0348], ["Ta", 0.461, 0.4461, 0.3423], ["Si", 0.9231, 0.6262, 0.5883], ["Ta", 0.9204, 0.0614, 0.3855], ["O", 0.388, 0.7563, 0.8655], ["O", 0.7924, 0.6759, 0.5921], ["Si", 0.3204, 0.7924, 0.9869], ["O", 0.9672, 0.616, 0.9043], ["O", 0.5502, 0.0467, 0.4674], ["Ta", 0.6147, 0.3342, 0.0649], ["O", 0.4578, 0.4124, 0.7583], ["O", 0.3026, 0.4516, 0.2861], ["O", 0.6711, 0.4515, 0.9684], ["O", 0.0419, 0.7861, 0.2646], ["O", 0.0809, 0.3449, 0.8686], ["O", 0.4573, 0.1094, 0.2143], ["Ta", 0.6722, 0.9172, 0.4164], ["O", 0.4975, 0.2522, 0.9837], ["Ta", 0.0846, 0.7388, 0.8239], ["Ta", 0.9719, 0.3551, 0.5061], ["O", 0.3753, 0.919, 0.0237], ["O", 0.7643, 0.4142, 0.1982], ["O", 0.7635, 0.8712, 0.1238], ["O", 0.5539, 0.6511, 0.6837], ["O", 0.5541, 0.8389, 0.3321], ["O", 0.6225, 0.2449, 0.7842], ["Ta", 0.7497, 0.0377, 0.1193], ["Si", 0.2395, 0.7891, 0.579], ["O", 0.943, 0.5704, 0.2235], ["Si", 0.7066, 0.7426, 0.1309], ["Ta", 0.5566, 0.1514, 0.3453], ["Ta", 0.1582, 0.8578, 0.3577], ["O", 0.4622, 0.6127, 0.303], ["O", 0.9916, 0.35, 0.2046], ["Ta", 0.0774, 0.486, 0.9475], ["O", 0.7564, 0.6624, 0.8079], ["O", 0.8188, 0.8502, 0.3692], ["Ta", 0.9018, 0.7095, 0.3111], ["Ta", 0.4418, 0.0686, 0.0203], ["Ta", 0.8022, 0.5543, 0.9164], ["Ta", 0.9122, 0.017, 0.8366], ["O", 0.8826, 0.0645, 0.2274], ["O", 0.186, 0.8044, 0.7081], ["O", 0.2967, 0.1304, 0.0811], ["O", 0.8352, 0.1545, 0.7815], ["O", 0.7485, 0.6815, 0.2506], ["O", 0.3499, 0.7123, 0.0969], ["O", 0.3608, 0.7228, 0.6015], ["O", 0.2895, 0.2659, 0.8093], ["O", 0.0558, 0.0989, 0.8187], ["O", 0.8326, 0.4178, 0.8114], ["O", 0.9857, 0.2029, 0.422], ["O", 0.9473, 0.4901, 0.6014], ["O", 0.1826, 0.9967, 0.2546], ["Ta", 0.3488, 0.0579, 0.5691], ["Si", 0.7314, 0.3855, 0.3377], ["O", 0.2217, 0.1125, 0.6476], ["Ta", 0.5291, 0.4943, 0.6413], ["O", 0.6639, 0.034, 0.273], ["O", 0.4644, 0.2835, 0.3805], ["O", 0.4389, 0.4789, 0.5081], ["O", 0.1865, 0.7924, 0.9502], ["O", 0.2574, 0.916, 0.5128], ["O", 0.038, 0.9564, 0.4276], ["O", 0.0895, 0.4286, 0.403], ["O", 0.3329, 0.1036, 0.4099], ["O", 0.5691, 0.751, 0.1172], ["O", 0.8522, 0.0341, 0.9834], ["O", 0.9974, 0.6929, 0.6851], ["O", 0.1612, 0.7355, 0.4751], ["O", 0.0839, 0.3009, 0.6274], ["O", 0.8463, 0.2766, 0.5877], ["Ta", 0.7299, 0.7896, 0.6985], ["Ta", 0.7685, 0.2979, 0.7265], ["O", 0.4406, 0.1813, 0.6413], ["O", 0.7124, 0.2086, 0.0974], ["O", 0.9923, 0.8679, 0.8619], ["O", 0.9495, 0.653, 0.4507], ["Ta", 0.4568, 0.7904, 0.7254], ["O", 0.6277, 0.4668, 0.3786], ["Ta", 0.4458, 0.75, 0.2321], ["Ta", 0.1466, 0.4037, 0.2537], ["O", 0.4324, 0.0858, 0.8601], ["Si", 0.9002, 0.4476, 0.168], ["O", 0.6653, 0.4144, 0.6348], ["O", 0.8257, 0.9155, 0.7284], ["O", 0.191, 0.2491, 0.2604], ["O", 0.9117, 0.4564, 0.0268], ["Ta", 0.283, 0.1182, 0.246], ["O", 0.4168, 0.9382, 0.6668], ["O", 0.852, 0.4097, 0.4008], ["O", 0.1692, 0.5823, 0.8579], ["Ta", 0.1419, 0.2264, 0.7568], ["O", 0.3092, 0.8188, 0.2986]]}, "structure_after_r2scan": {"lattice_angstrom": [[11.665, -0.078, -0.115], [-0.078, 11.413, -0.045], [-0.115, -0.045, 11.558]], "sites_fractional": [["O", 0.5269, 0.3908, 0.1851], ["O", 0.1459, 0.4719, 0.0988], ["O", 0.6004, 0.8516, 0.7759], ["O", 0.596, 0.0279, 0.0435], ["Ta", 0.4577, 0.2394, 0.7932], ["O", 0.6928, 0.2532, 0.3453], ["O", 0.6633, 0.8394, 0.549], ["O", 0.7923, 0.0456, 0.471], ["O", 0.7683, 0.6537, 0.0465], ["Ta", 0.4625, 0.4438, 0.3408], ["Si", 0.9164, 0.6255, 0.5926], ["Ta", 0.921, 0.0544, 0.3798], ["O", 0.3907, 0.7608, 0.8692], ["O", 0.7827, 0.6564, 0.6031], ["Si", 0.3204, 0.7951, 0.9874], ["O", 0.9668, 0.6179, 0.9079], ["O", 0.5637, 0.0445, 0.4638], ["Ta", 0.6181, 0.3391, 0.0661], ["O", 0.461, 0.4134, 0.7572], ["O", 0.3036, 0.4404, 0.2868], ["O", 0.6722, 0.4541, 0.9674], ["O", 0.0456, 0.7824, 0.2666], ["O", 0.0823, 0.3443, 0.8701], ["O", 0.458, 0.1013, 0.2162], ["Ta", 0.6784, 0.9194, 0.4108], ["O", 0.5014, 0.2566, 0.9799], ["Ta", 0.0817, 0.7395, 0.8268], ["Ta", 0.9715, 0.3535, 0.505], ["O", 0.3751, 0.9221, 0.0297], ["O", 0.7633, 0.4166, 0.1975], ["O", 0.7569, 0.8719, 0.1198], ["O", 0.5553, 0.6561, 0.684], ["O", 0.558, 0.8413, 0.3249], ["O", 0.6209, 0.2413, 0.7768], ["Ta", 0.7502, 0.04, 0.1148], ["Si", 0.2357, 0.7803, 0.5805], ["O", 0.9379, 0.5733, 0.227], ["Si", 0.7041, 0.7405, 0.1343], ["Ta", 0.5625, 0.1497, 0.3432], ["Ta", 0.1639, 0.8549, 0.3585], ["O", 0.4602, 0.6107, 0.3007], ["O", 0.9883, 0.3499, 0.2088], ["Ta", 0.0752, 0.4846, 0.9527], ["O", 0.7523, 0.6708, 0.8201], ["O", 0.8326, 0.8687, 0.3574], ["Ta", 0.9025, 0.7144, 0.3129], ["Ta", 0.4422, 0.0733, 0.0219], ["Ta", 0.8036, 0.5575, 0.9201], ["Ta", 0.9111, 0.0172, 0.8354], ["O", 0.8826, 0.0687, 0.222], ["O", 0.1823, 0.7967, 0.708], ["O", 0.3022, 0.142, 0.0827], ["O", 0.836, 0.1573, 0.7801], ["O", 0.7463, 0.69, 0.2595], ["O", 0.3472, 0.7113, 0.0951], ["O", 0.3575, 0.7176, 0.606], ["O", 0.2904, 0.2656, 0.8057], ["O", 0.0548, 0.0991, 0.818], ["O", 0.8291, 0.4223, 0.8103], ["O", 0.9803, 0.201, 0.4225], ["O", 0.9554, 0.4923, 0.5993], ["O", 0.1935, 0.9871, 0.2442], ["Ta", 0.3403, 0.0578, 0.5713], ["Si", 0.7323, 0.3901, 0.3376], ["O", 0.2152, 0.1117, 0.6456], ["Ta", 0.5296, 0.496, 0.6405], ["O", 0.6678, 0.0375, 0.2677], ["O", 0.4666, 0.279, 0.3762], ["O", 0.441, 0.476, 0.5055], ["O", 0.1883, 0.799, 0.9487], ["O", 0.2541, 0.909, 0.5159], ["O", 0.0493, 0.9616, 0.4192], ["O", 0.0916, 0.4251, 0.4052], ["O", 0.334, 0.0977, 0.4113], ["O", 0.5682, 0.7396, 0.116], ["O", 0.8491, 0.0345, 0.9797], ["O", 0.9861, 0.699, 0.6903], ["O", 0.1601, 0.7268, 0.4731], ["O", 0.0806, 0.2996, 0.6286], ["O", 0.8428, 0.2813, 0.5861], ["Ta", 0.7263, 0.7855, 0.6973], ["Ta", 0.7666, 0.2985, 0.7238], ["O", 0.4358, 0.1803, 0.6412], ["O", 0.7137, 0.2116, 0.0936], ["O", 0.9932, 0.8709, 0.865], ["O", 0.9385, 0.6669, 0.4584], ["Ta", 0.4538, 0.7926, 0.7274], ["O", 0.6284, 0.469, 0.3776], ["Ta", 0.4459, 0.7493, 0.2299], ["Ta", 0.146, 0.3957, 0.2577], ["O", 0.4302, 0.0853, 0.861], ["Si", 0.8995, 0.448, 0.1701], ["O", 0.6622, 0.4158, 0.6343], ["O", 0.8249, 0.9127, 0.7273], ["O", 0.1828, 0.238, 0.2652], ["O", 0.9123, 0.4558, 0.029], ["Ta", 0.2858, 0.1157, 0.2451], ["O", 0.4131, 0.9391, 0.667], ["O", 0.8534, 0.4148, 0.4003], ["O", 0.1645, 0.5845, 0.8649], ["Ta", 0.1409, 0.2269, 0.7573], ["O", 0.3134, 0.8124, 0.3039]]}, "run_times": ["r²SCAN and HSE06 on the channel's crystal in our DFT code (8 atoms): 8 s on 16 vCPUs (Intel Xeon).", "melt, quench and vibrations of the glass with PET-MAD, 6 runs (102 atoms): 1,055 to 2,287 s each on 4 vCPUs (AMD EPYC, Intel Xeon).", "r²SCAN relaxation of the glass in our DFT code, 6 runs (102 atoms): 179 to 364 s each on 16 vCPUs (AMD EPYC, Intel Xeon).", "levels of the glass in our DFT code, once with HSE06 and twice with dielectric-dependent PBE0, 6 runs (102 atoms): 189 to 661 s each on 16 vCPUs (AMD EPYC, Intel Xeon).", "melt and quench of the insulator on the channel with PET-MAD, 10 runs (282 atoms): 726 to 1,433 s each on 16 vCPUs (AMD EPYC, Intel Xeon).", "r²SCAN relaxation of the stack in our DFT code, 10 runs (378 atoms): 248 to 568 s each on 16 vCPUs (AMD EPYC, Intel Xeon)."]}